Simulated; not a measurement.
{"formula": "CsTbSe4", "space_group": "P4/nbm", "property": "relaxed structure and formation energy", "method": {"name": "r²SCAN+rVV10", "program": "our DFT code"}, "notes": ["A learned potential took the relaxation's first steps, and DFT finished it. No distortion of lower symmetry was looked for, except any that an order of spins or orbitals brings, so the crystal may be unstable against one.", "The hull is built from a list of measured and predicted phases of these elements, in the same method. Most of those were relaxed by a learned potential and then loosely by DFT, which in a few left the potential's cell as it was.", "The formation energy is relative to bcc Cs, hcp Tb (taken without spin, though weak 5d moments would lower that metal by about 20 meV per atom in r²SCAN with 4f frozen) and trigonal Se.", "Our list of phases has no other structure of this formula, so none was compared.", "Tb is calculated as trivalent, with its 4f electrons held in the core, so their moment and levels are left out. Its PAW file is pslibrary's, regenerated with an added f projector that was set by agreement with VASP.", "Holding 4f in the core leaves false steps in formation energy from one lanthanide to the next. The energy above the hull mostly cancels these steps. A frozen 4f shell overstates the lanthanides' contraction. In our r²SCAN tests against measured cells, insulators' volumes were typically 2% too large with Pr or Nd and 1 to 2% too small with Dy to Tm, against 0.5% too large with Y, La or Lu."], "caution": "Some of these results are doubtful; see the notes after them.", "values": {"formation_energy_eV_per_atom": -1.393, "energy_above_hull_meV_per_atom": 0, "band_gap_eV": 0.76, "gap_is_direct": false, "least_direct_gap_eV": 1.44, "density_g_per_cm3": 5.76, "volume_Å3_per_atom": 29.22, "magnetic_order_without_4f_moments": "none", "dimensions_of_bonding": 3, "is_polar": false, "nearest_neighbours_Å": {"Se–Se": 2.4, "Tb–Se": 2.98, "Cs–Se": 3.68}, "neighbours": {"Cs": "8 Se at 3.68 Å", "Tb": "8 Se at 2.98 Å [TbSe₈ square antiprism]", "Se": "1 Se at 2.40 Å, 2 Tb at 2.98 Å and 2 Cs at 3.68 Å"}, "lowest_mixture_of_other_formulas": [{"formula": "Cs2Se5", "space_group": "P2_12_12_1", "share_of_atoms": 0.491, "formation_energy_eV_per_atom": -0.75, "structure_is_from": "the Materials Project"}, {"formula": "Tb8Se15", "space_group": "Amm2", "share_of_atoms": 0.404, "formation_energy_eV_per_atom": -1.964, "structure_is_from": "the Materials Project"}, {"formula": "CsTbSe2", "space_group": "P6_3/mmc", "share_of_atoms": 0.105, "formation_energy_eV_per_atom": -2.048, "structure_is_by_analogy": true}], "energy_above_that_mixture_meV_per_atom": -17}, "structure": {"origin_choice": 2, "cell": {"a": 6.273, "c": 8.912}, "sites": [["Cs", "2a", 0.25, 0.25, 0], ["Tb", "2b", 0.25, 0.25, 0.5], ["Se", "8m", 0.1147, 0.8853, 0.3087]], "relaxed_in": "r²SCAN+rVV10", "before_relaxation": {"source": "a calculated one from the Alexandria database", "space_group": "P4/nbm", "origin_choice": 2, "cell": {"a": 6.331, "c": 9.082}, "sites": [["Cs", "2a", 0.25, 0.25, 0], ["Tb", "2b", 0.25, 0.25, 0.5], ["Se", "8m", 0.1139, 0.8861, 0.3102]]}}, "notes_on_the_results": {"notes": ["Through its 8 Se, Tb shares edges with 4 Tb. That count leaves out Cs.", "The relaxed crystal is itself among the listed phases, one from Alexandria.", "No moments survive from a start with parallel spins.", "The band gap is indirect, from Γ to a point near k = (0.27, 0.27, 0.03). The least direct gap lies at Γ. Here k is in the reciprocal axes of the conventional cell.", "At its size, the gap in r²SCAN+rVV10 is typically 20 to 40% too narrow, by our tests, and can be under half the real one."], "on_the_method": {"known_error": "On compounds with a large volume per atom in our tests, it missed measured formation enthalpies by 0.06 eV per atom and volumes by 1.7% on average. Its competing phases and elements may have used any of our builds. Put on one zero, their energies agreed within 0.13 meV per atom in nine of ten, but about one magnetic run in fifty ended in another state."}}, "run_times": {"relaxation_and_ground_state": ["The learned potential PET-OMat, first guess at the structure, which DFT may not use (12 atoms): 13 s on 4 vCPUs (Intel Xeon).", "Our DFT code, r²SCAN+rVV10 single point, 2 runs (12 atoms): 23 s (108 k-points) and 24 s (36 k-points, spin-polarised) on 4 vCPUs (Intel Xeon).", "Our DFT code, r²SCAN+rVV10 single point (12 atoms, 256 k-points): 14 s on 16 vCPUs (Intel Xeon).", "Our DFT code, r²SCAN+rVV10 relaxation (12 atoms, 64 k-points, 6 steps): 21 s on 16 vCPUs (Intel Xeon).", "Our DFT code, r²SCAN+rVV10 single point with band energies (12 atoms, 64 k-points, bands at 62 k-points): 28 s on 16 vCPUs (Intel Xeon).", "Our DFT code, r²SCAN+rVV10 single point with band energies, 2 runs (12 atoms, 64 k-points): 28 s (bands at 14 k-points) and 32 s (bands at 11 k-points) on 4 vCPUs (Intel Xeon).", "Together these used 25 vCPU-minutes."]}}